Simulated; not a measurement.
{"formula": "VMnAs", "space_group": "Amm2", "property": "a calculation that gave no result", "of": {"calculation": "magnetocrystalline anisotropy", "settings": {"functional": "r2SCAN", "self-consistent": false}}, "method": {"name": "magnetocrystalline anisotropy, for the crystal as relaxed in r²SCAN", "program": "dft"}, "notes": ["The remaining notes are on the crystal's structure and ground state.", "r²SCAN can give a metal moments that are too large, or that the real one lacks, and can choose the wrong order.", "r²SCAN's large moments on Mn made several metals' volumes over 5% too large in our tests."], "caution": "The crystal's structure or ground state is in some doubt; see the notes after the results.", "structure": {"cell": {"a": 3.438, "b": 11.337, "c": 6.493}, "sites": [["V", "2a", 0, 0, 0], ["V", "4d", 0, 0.2142, 0.4231], ["Mn", "2b", 0.5, 0, 0.3483], ["Mn", "4e", 0.5, 0.1303, 0.7382], ["As", "2a", 0, 0, 0.6007], ["As", "4e", 0.5, 0.1615, 0.1164]], "relaxed_in": "r²SCAN", "starting_structure": "a guess, made by putting other elements into another crystal's structure, and relaxing or resizing it with learned potentials"}, "ground_state": {"method": "r²SCAN", "program": "dft", "energy_above_hull_meV_per_atom": 101, "magnetic_order": "ferrimagnetic"}, "notes_on_the_results": {"notes": ["The anisotropy is not settled, since spin–orbit coupling cants the spins or mixes the levels too strongly for second variation to hold. Second variation gives K = 248.69 MJ/m³, which isn't given as a value. Spin–orbit coupling is added to the collinear state by second variation. In r²SCAN the spin moments within atomic spheres are V1 −0.77, V2 −1.04, Mn1 −2.86, Mn2 3.22, As2 0.05 μB. The net spin moment gives μ₀M = 0.06 T. The magnetic atoms are taken to be those of V1, V2, Mn1 and Mn2. The finest k-mesh has 2,592 points, with 79 empty bands and a smearing of 0.1 eV.", "The remaining notes are on the crystal's structure and ground state.", "The crystal's relaxation began in space group P-62m with 9 atoms in the primitive cell, and didn't keep that symmetry.", "The crystal lies 101 meV per atom above another structure of this formula, a measured one (COD 1008988) in space group P4/nmm.", "A non-collinear magnetic order, of which none was calculated, is likely to be lower."]}, "run_times": {"this_calculation": ["r²SCAN single point with force-theorem magnetic anisotropy, 2 runs (9 atoms, 324 k-points, spin-polarised): 41 s and 5.2 min (2,592-point k-mesh for the non-self-consistent bands) on 16 vCPUs.", "pymatgen, Ewald sums of magnetic dipoles: 1 s on 4 vCPUs (AMD EPYC).", "Together these used 94 vCPU-minutes."]}}